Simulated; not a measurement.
{"formula": "Cs2GeF4", "space_group": "P2_1/m", "property": "band gap", "method": {"name": "HSE06, without phonons or spin–orbit coupling, but for the values that name the coupling", "program": "dft"}, "notes": ["HSE06's band edges were sought on its k-mesh, at points where the ground state's bands lie at or near their edges, and where its own levels pointed to a narrower gap. So a place that symmetry doesn't fix is usually taken from those bands, and is only rough.", "Coordinates of k are in the reciprocal axes of the conventional cell."], "caution": "The crystal's structure or ground state is in some doubt; see the notes after the results.", "structure": {"cell": {"a": 7.852, "b": 5.59, "c": 10.113, "beta": 109.06}, "sites": [["Cs", "2e", 0.2093, 0.25, 0.0896], ["Cs", "2e", 0.7805, 0.25, 0.5729], ["Ge", "2e", 0.3785, 0.25, 0.7421], ["F", "2e", 0.1794, 0.25, 0.5827], ["F", "2e", 0.8798, 0.25, 0.8674], ["F", "4f", 0.4853, 0.0152, 0.6726]], "relaxed_in": "r²SCAN", "starting_structure": "a calculated one from the Alexandria database"}, "values": {"band_gap_eV": 5.84, "gap_type": "indirect", "valence_top_at": "near k = (0.49, 0.25, 0.01)", "conduction_bottom_at": "near k = (0.03, 0.46, 0.47)", "least_direct_gap_eV": 5.9, "least_direct_gap_at": "near k = (0.03, 0.46, 0.47)", "band_gap_with_spin_orbit_eV": 5.84}, "ground_state": {"method": "r²SCAN", "program": "dft", "energy_above_hull_meV_per_atom": 102, "band_gap_eV": 5.13, "magnetic_order": "none"}, "notes_on_the_results": {"notes": ["Spin–orbit coupling doesn't change the gap in r²SCAN on this structure, and so is taken not to change HSE06's.", "The remaining notes are on the crystal's structure and ground state.", "The crystal's relaxation moved far from the starting structure."], "on_the_method": {"known_error": "In our tests on ten ionic halides to which it gave 4 to 6 eV, HSE06 was 1.1 to 2.6 eV narrower than the measured band gap."}}, "run_times": {"this_property": ["HSE06 single point with band energies (14 atoms, 12 k-points, bands at 9 k-points): 16 s on 16 vCPUs (Intel Xeon).", "r²SCAN+SOC single point with band energies (14 atoms, 24 k-points, with a search for the band edges over many further k-points): 13 s on 16 vCPUs (Intel Xeon).", "Together these used 7.7 vCPU-minutes.", "Of these, the runs added for a study of the band edges with spin–orbit coupling (methods run: r²SCAN+SOC) used 3.5 vCPU-minutes.", "A calculation may also rest on runs that weren't added for it."]}}